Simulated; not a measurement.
{"formula": "K2Cd3Br8", "space_group": "C2/m", "property": "band gap", "method": {"name": "HSE06, without phonons or spin–orbit coupling, but for the values that name the coupling", "program": "dft"}, "notes": ["Coordinates of k are in the reciprocal axes of the conventional cell."], "values": {"band_gap_eV": 4.17, "gap_type": "indirect, but nearly direct", "valence_top_at": "zone-boundary point k = (0, 0, 0.5)", "conduction_bottom_at": "Γ", "least_direct_gap_eV": 4.19, "least_direct_gap_at": "Γ", "band_gap_with_spin_orbit_eV": 4.08}, "structure": {"cell": {"a": 15.673, "b": 8.107, "c": 7.072, "beta": 107.77}, "sites": [["K", "4i", 0.2611, 0, 0.833], ["Cd", "2a", 0, 0, 0], ["Cd", "4h", 0, 0.2597, 0.5], ["Br", "4i", 0.104, 0, 0.4042], ["Br", "4i", 0.3864, 0, 0.5503], ["Br", "8j", 0.1019, 0.2377, 0.8957]], "relaxed_in": "r²SCAN+rVV10", "starting_structure": "a calculated one from the Alexandria database"}, "ground_state": {"method": "r²SCAN+rVV10", "program": "dft", "energy_above_hull_meV_per_atom": 34, "band_gap_eV": 3.52, "magnetic_order": "none"}, "notes_on_the_results": {"notes": ["The gap with spin–orbit coupling is HSE06's, less the 0.09 eV that the coupling takes from the gap in r²SCAN on this structure."], "on_the_method": {"known_error": "In our tests on ten ionic halides to which it gave 4 to 6 eV, HSE06 was 1.1 to 2.6 eV narrower than the measured band gap."}}, "run_times": {"this_property": ["HSE06 single point with band energies (13 atoms, 16 k-points, bands at 5 k-points): 19 s on 16 vCPUs (AMD EPYC).", "r²SCAN single point, 2 runs (13 atoms): 7 s (24 k-points) and 16 s (100 k-points) on 4 vCPUs (AMD EPYC).", "r²SCAN single point with band energies, 2 runs (13 atoms, 24 k-points): 7 s (bands at 77 k-points) and 11 s (bands at 37 k-points) on 16 vCPUs (AMD EPYC).", "r²SCAN+SOC single point with band energies (13 atoms, 24 k-points, with a search for the band edges over many further k-points): 17 s on 16 vCPUs (AMD EPYC).", "Together these used 16 vCPU-minutes.", "Of these, the runs added for a study of the band edges with spin–orbit coupling (methods run: r²SCAN, r²SCAN+SOC) used 11 vCPU-minutes.", "A calculation may also rest on runs that weren't added for it."]}}